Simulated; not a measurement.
{"film": "amorphous In–Zn oxide (In:Zn = 2:1)", "defect": "an oxygen vacancy", "method": "Plane-wave PAW DFT in VASP 6.6.1, with the potentials In_d, Ga_d_GW, Zn, O and H, at 450 eV, in a periodic amorphous cell of about 72 metal atoms, made self-consistent at the one k-point (¼, ¼, ¼). Each run begins with a rough one in PBEsol, which in a charged cell gives a BRMIX warning, as it starts from neutral atoms. Every run is a single point at a structure that r²SCAN relaxed in our DFT code, in a cell that a learned potential had quenched. A defect's structure is a minimum from a search about one site. It needn't be the lowest there, nor its charge the stable one. The cell has one defect for about 100 O, and a uniform background cancels any charge. Its O are matched to the perfect film's by the least movement, which also names any vacant site, and a distance from the defect is from the nearest of that site and its H. The O K edge is the absorption of X-rays by one O's 1s electron, in the dipole approximation, as the mean of three polarisations. The cell is made self-consistent, without spin, with a whole 1s electron or half of one taken from that O and from the cell, in the meta-GGA r²SCAN or LAK. With that density held, the empty levels are found at four special k-points. A line's energy is its level, plus the cost in total energy of the whole hole in the same functional, plus one constant for each method, which puts crystalline ZnO's highest peak at 537.6 eV, the median of seven published spectra, which span 1.1 eV. Lines are Gaussians, 1 eV wide at half height, and there are no vibrations or excitations of a second electron. Everything is for 528 to 548 eV. The edge is where the cross-section first reaches 0.25 Mb, the mean energy is weighted by it, and a peak is a maximum that stands out by 3% of the highest. An initial-state shift is the depth of r²SCAN's 1s level with no hole, less the mean in the perfect cell. For that, the levels of the half of the atoms that lie furthest from the defect are aligned with the perfect cell's. The O is the hydroxyl's, or at a vacancy the one within 4 Å whose level the vacancy changes most, up or down. It's compared with the O at the same site of the perfect film. A film's spectrum would be the mean over all its O. The initial-state shifts aren't corrected for the charged defect's periodic images or background. In, Ga and Zn count as bonded to O within 2.65, 2.35 and 2.5 Å, and to H within 2.45, 2.2 and 2.25, and H to O within 1.3.", "film's_making": "The film is modelled by 8 cubic, periodic and stoichiometric cells of 168 atoms, with no surface and no hydrogen of their own. A learned potential cooled each from a melt, at 30 K/ps from 1,900 to 700 K, at no pressure. Most compositions were cooled more slowly, but those like this one then tend to crystallise. r²SCAN relaxed the cells to zero pressure, though a cube keeps a shear stress of about 1 GPa, and aged them: it put a vacancy (neutral, and +2) or a proton at each O, or a hydride beside each metal atom, relaxed, undid that and relaxed again, and kept any form that was over 0.04 eV lower with no O–O or metal–metal bond. A wider search can still find lower ones. A sputtered or ALD film isn't made so, and its structure may differ.", "known_errors": "At three sites in r²SCAN with a whole hole, a 3×3×3 mesh in place of the four k-points changed the cross-section by 1% on average, and moved the edge and peaks by at most 0.1 eV, though a faint peak can come or go. No larger cell was tried, and no second code has repeated a spectrum.", "lab_check": "Six measured peaks of crystalline β-Ga₂O₃, In₂O₃ and Mg(OH)₂ were compared with our nearest ones. On the scale that we had fixed beforehand, from the highest peaks of ZnO and MgO, r²SCAN's with a whole hole were 1.0 eV off on average, or 30% of the peaks' spacing, which misses our bar of 15%. That matched different peaks of MgO, so after seeing the spectra we set the scale here on ZnO alone. On it the miss is 0.5 eV (15%) with a whole hole in either functional, which is no fresh test. Half a hole does as well on the oxides, but gives no separate first peak in the hydroxide. The heights weren't checked, and we found no measured spectrum of a film like these or of a defect.", "series": "O K edges: oxygen vacancies in amorphous In–Zn oxide (In:Zn = 2:1)", "cell": {"name": "cell 5, site 150, from a later search", "atoms_with_no_defect": "In48 Zn24 O96", "side_Å": 12.98, "film's_density_g/cm³": 6.48}, "charge": "+2", "metals_about_the_vacant_site_in_the_perfect_film": "In3Zn", "atoms_within_4_Å_of_the_defect_or_described_below,_by_their_numbers_in_this_cell,_xyz_in_Å": "the vacant site: 0.00 0.00 0.00; O 83: -1.31 0.76 -1.21; O 88: 0.34 0.86 1.77; In 26: 0.21 2.02 0.00; Zn 60: 2.25 -0.70 -0.51; O 138: 2.16 1.23 -0.21; In 29: -0.51 -0.78 -2.35; In 17: -1.39 -0.06 2.14; O 72: -1.81 -1.92 -0.98; O 112: 1.49 -1.38 -2.09; Zn 55: -3.02 -0.42 -0.81; O 122: 2.75 -1.28 1.31; O 76: -3.17 0.23 1.06; In 0: 2.48 0.90 2.10; O 134: -1.76 2.88 0.36; O 91: -1.49 -2.04 2.54; O 95: 0.12 3.17 -1.91; O 154: 0.59 0.63 -3.66; Zn 63: 1.99 -3.12 0.91; In 42: -1.90 -3.21 0.84; In 35: -2.05 2.70 -1.81; O 145: 0.21 -3.79 0.75", "O": "atom 88", "is": "the most changed O within 4 Å", "neighbours_(and_how_many_O_each_metal_has)": "In at 2.00 Å (4 O), In at 2.12 Å (6 O), In at 2.16 Å (6 O)", "from_the_defect_Å": 2.0, "in_the_perfect_film": "In at 2.07 Å (5 O), In at 2.14 Å (6 O), In at 2.20 Å (6 O)", "moved_from_there_Å": 0.69, "initial-state_shift_in_r²SCAN_eV": 0.11, "of_which_the_change_from_the_perfect_film_eV": 0.46, "absorption_in_the_perfect_film": {"cross-section_in_Mb_at_every_0.5_eV_from_528_eV": {"r²SCAN, whole hole": "0.00 0.00 0.00 0.02 0.05 0.13 0.27 0.47 0.71 0.91 1.01 1.00 0.91 0.70 0.52 0.48 0.47 0.45 0.42 0.45 0.52 0.60 0.58 0.51 0.48 0.49 0.48 0.43 0.40 0.40 0.40 0.41 0.42 0.42 0.38 0.34 0.33 0.34 0.37 0.40 0.46", "r²SCAN, half a hole": "0.00 0.00 0.01 0.04 0.09 0.18 0.32 0.50 0.71 0.94 1.09 1.18 1.11 0.85 0.71 0.64 0.58 0.52 0.51 0.56 0.69 0.73 0.66 0.61 0.60 0.59 0.54 0.49 0.48 0.47 0.45 0.48 0.50 0.47 0.42 0.39 0.37 0.38 0.41 0.46 0.51", "LAK, whole hole": "0.00 0.00 0.00 0.02 0.06 0.14 0.28 0.47 0.71 0.92 1.01 0.99 0.89 0.69 0.51 0.45 0.44 0.43 0.41 0.43 0.49 0.56 0.55 0.49 0.46 0.47 0.48 0.43 0.39 0.40 0.41 0.42 0.42 0.41 0.38 0.34 0.33 0.34 0.37 0.41 0.47"}, "peaks_in_eV_(and_Mb)": {"r²SCAN, whole hole": "533.2 (1.02), 538.6 (0.61)", "r²SCAN, half a hole": "533.6 (1.19), 538.3 (0.74), 544.0 (0.50)", "LAK, whole hole": "533.1 (1.01), 538.7 (0.56)"}, "edge_eV": {"r²SCAN, whole hole": 530.94, "r²SCAN, half a hole": 530.77, "LAK, whole hole": 530.91}, "mean_energy_eV": {"r²SCAN, whole hole": 538.2, "r²SCAN, half a hole": 538.17, "LAK, whole hole": 538.21}}, "absorption_with_the_defect": {"cross-section_in_Mb_at_every_0.5_eV_from_528_eV": {"r²SCAN, whole hole": "0.00 0.00 0.00 0.01 0.05 0.16 0.29 0.41 0.52 0.70 0.91 1.01 0.94 0.77 0.64 0.55 0.51 0.58 0.55 0.49 0.52 0.57 0.58 0.56 0.52 0.48 0.44 0.38 0.33 0.31 0.33 0.34 0.34 0.33 0.33 0.37 0.41 0.42 0.41 0.40 0.44", "r²SCAN, half a hole": "0.00 0.00 0.00 0.02 0.06 0.15 0.29 0.44 0.57 0.71 0.90 1.06 1.08 0.99 0.79 0.65 0.71 0.73 0.64 0.61 0.66 0.72 0.72 0.69 0.65 0.60 0.54 0.44 0.40 0.38 0.38 0.39 0.38 0.37 0.39 0.43 0.45 0.43 0.41 0.44 0.51", "LAK, whole hole": "0.00 0.00 0.00 0.01 0.07 0.19 0.29 0.39 0.52 0.74 0.93 0.98 0.91 0.76 0.65 0.56 0.50 0.55 0.52 0.47 0.50 0.55 0.54 0.51 0.48 0.45 0.43 0.38 0.32 0.31 0.33 0.33 0.34 0.34 0.34 0.37 0.40 0.42 0.40 0.40 0.43"}, "peaks_in_eV_(and_Mb)": {"r²SCAN, whole hole": "533.5 (1.02), 536.6 (0.59), 538.9 (0.58)", "r²SCAN, half a hole": "533.8 (1.09), 536.3 (0.74), 538.7 (0.73), 546.0 (0.45)", "LAK, whole hole": "533.4 (0.99), 536.6 (0.55), 538.6 (0.55)"}, "edge_eV": {"r²SCAN, whole hole": 530.86, "r²SCAN, half a hole": 530.86, "LAK, whole hole": 530.77}, "mean_energy_eV": {"r²SCAN, whole hole": 538.23, "r²SCAN, half a hole": 538.26, "LAK, whole hole": 538.17}}, "change_from_the_perfect_film_eV": {"edge": {"r²SCAN, whole hole": -0.08, "r²SCAN, half a hole": 0.1, "LAK, whole hole": -0.14}, "mean energy": {"r²SCAN, whole hole": 0.03, "r²SCAN, half a hole": 0.09, "LAK, whole hole": -0.04}}, "run_times": ["r²SCAN ground state, with core levels and field gradients, in VASP, 2 runs (167 to 168 atoms): 740 to 785 s each on 16 vCPUs (AMD EPYC, Intel Xeon).", "r²SCAN single point with a core hole, and its absorption at that density, in VASP, 2 runs (167 to 168 atoms): 2,131 to 2,420 s each on 16 vCPUs (AMD EPYC, Intel Xeon).", "r²SCAN single point with half a core hole, and its absorption at that density, in VASP, 2 runs (167 to 168 atoms): 2,440 to 2,450 s each on 16 vCPUs (AMD EPYC, Intel Xeon).", "LAK single point with a core hole, and its absorption at that density, in VASP, 2 runs (167 to 168 atoms): 2,841 to 3,293 s each on 16 vCPUs (AMD EPYC).", "LAK ground state, with core levels and field gradients, in VASP, 2 runs (167 to 168 atoms): 674 to 981 s each on 16 vCPUs (AMD EPYC)."]}